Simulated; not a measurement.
{"formula": "LuV2O6", "space_group": "P-1", "property": "electric field gradients and quadrupole couplings", "method": {"name": "r²SCAN+U (U = 1 eV on V)", "program": "dft", "known_error": "In our tests on 74 crystals, none a known magnet or with a U, 83 quadrupole couplings lay typically 10% from the measured ones, but small ones can be far off, and in four salts with nearly degenerate d orbitals Fe's Mössbauer splittings were mostly 1.6 to 3 times too large."}, "notes": ["The gradients are for atoms at rest. Vzz is the tensor's principal value of largest size. A coupling is the size of eQVzz/h, for the isotope's tabulated quadrupole moment Q (Stone, IAEA, INDC(NDS)-0833, 2021). A site's number counts its element's sites in the structure's order.", "Spin–orbit coupling is left out, which can move the gradients at and beside Lu. In our tests it moved some heavy elements' by next to nothing, and Bi's in Bi₂Se₃ by over half.", "The gradients are those of the magnetic state, whose order, uneven filling of the orbitals or slight distortion can give a site a gradient or an asymmetry that the structure's symmetry forbids. Where it makes a site's atoms differ, the largest is given. An NQR line leaves out the hyperfine field of that order, which would split it.", "The remaining notes are on the crystal's structure and ground state.", "r²SCAN+U can choose the wrong magnetic order, or give one to a crystal that really has none.", "A U can give moments to a compound with one d electron that really has none, as it does the metal SrVO₃, and VO₂, whose ions really pair.", "With a U, an order of the d orbitals can distort a crystal far more than it really does."], "caution": "The crystal's structure or ground state is in some doubt; see the notes after the results.", "structure": {"cell": {"a": 5.083, "b": 6.584, "c": 7.247, "alpha": 74.67, "beta": 69.52, "gamma": 69.78}, "sites": [["Lu", "2i", 0.0266, 0.0337, 0.2197], ["V", "2i", 0.2476, 0.3572, 0.3547], ["V", "2i", 0.2823, 0.3794, 0.8333], ["O", "2i", 0.1415, 0.3836, 0.1238], ["O", "2i", 0.1774, 0.4487, 0.5865], ["O", "2i", 0.188, 0.1199, 0.8971], ["O", "2i", 0.1988, 0.1053, 0.4491], ["O", "2i", 0.3478, 0.7061, 0.2243], ["O", "2i", 0.381, 0.6923, 0.7439]], "relaxed_in": "r²SCAN+U (U = 1 eV on V)", "starting_structure": "a calculated one from the Alexandria database"}, "values": {"sites": {"Lu": {"Vzz_1e21_V_per_m2": 14.3, "asymmetry": 0.38, "isotope": "175Lu", "quadrupole_coupling_size_MHz": 1208, "highest_NQR_line_MHz": 255}, "V1": {"Vzz_1e21_V_per_m2": 5.5, "asymmetry": 0.38, "Vzz_axis": "at 18° to its shortest bond (to O)", "isotope": "51V", "quadrupole_coupling_size_MHz": 6.92, "highest_NQR_line_MHz": 1.46}, "V2": {"Vzz_1e21_V_per_m2": 5.41, "asymmetry": 0.13, "Vzz_axis": "towards a neighbouring O", "isotope": "51V", "quadrupole_coupling_size_MHz": 6.8, "highest_NQR_line_MHz": 1.45}, "O1": {"Vzz_1e21_V_per_m2": 4.11, "asymmetry": 0.22, "isotope": "17O", "quadrupole_coupling_size_MHz": 2.54, "highest_NQR_line_MHz": 0.756}, "O2": {"Vzz_1e21_V_per_m2": -4.44, "asymmetry": 0.78, "isotope": "17O", "quadrupole_coupling_size_MHz": 2.75, "highest_NQR_line_MHz": 0.755}, "O3": {"Vzz_1e21_V_per_m2": -3.31, "asymmetry": 0.6, "isotope": "17O", "quadrupole_coupling_size_MHz": 2.05, "highest_NQR_line_MHz": 0.58}, "O4": {"Vzz_1e21_V_per_m2": 1.45, "asymmetry": 0.34, "isotope": "17O", "quadrupole_coupling_size_MHz": 0.896, "highest_NQR_line_MHz": 0.263}, "O5": {"Vzz_1e21_V_per_m2": -1.14, "asymmetry": 0.15, "isotope": "17O", "quadrupole_coupling_size_MHz": 0.704, "highest_NQR_line_MHz": 0.21}, "O6": {"Vzz_1e21_V_per_m2": -1.48, "asymmetry": 0.76, "isotope": "17O", "quadrupole_coupling_size_MHz": 0.918, "highest_NQR_line_MHz": 0.253}}}, "ground_state": {"method": "r²SCAN+U", "program": "dft", "energy_above_hull_meV_per_atom": 63, "magnetic_order": "antiferromagnetic", "kind_of_order_is_decided_in_this_method": false}, "notes_on_the_results": {"notes": ["By Löwdin's projections, V1's d orbitals hold 3.16 electrons, and dxy + dx²−y² − (dxz + dyz)/2 − dz² is +0.02, with z along the axis of Vzz; V2's d orbitals hold 3.18 electrons, and dxy + dx²−y² − (dxz + dyz)/2 − dz² is +0.47, with z along the axis of Vzz. These counts move charge from anions to cations, so they compare only between sites with like neighbours, and to about 0.03 electron. A positive imbalance makes Vzz more positive, but uneven p orbitals, which aren't counted, often outweigh it.", "The remaining notes are on the crystal's structure and ground state.", "The crystal's relaxation began in space group C2/m with 9 atoms in the primitive cell, and didn't keep that symmetry.", "Against the structure on which the magnetic orders were first compared, the lowest one's relaxation strains the crystal by up to 1.5% and shifts atoms by up to 0.30 Å.", "The electrons with a U may settle in several states, and this is the lowest that a search found in this cell."]}, "run_times": {"this_property": ["r²SCAN+U single point with electric field gradients (36 atoms, 96 k-points, spin-polarised): 71 s on 16 vCPUs (AMD EPYC).", "r²SCAN+U single point (36 atoms, 96 k-points, spin-polarised): 1.8 min on 16 vCPUs (AMD EPYC).", "Together these used 47 vCPU-minutes."]}}